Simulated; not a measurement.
{"series": "B between two crystals of Cu(111)", "what_changes": "its amount", "about": "These values are gathered from the members' own records, and the series may have further members that aren't given here. A pair of members is compared in the methods that have both. The methods disagree on it if two put it in opposite orders, each by more than any stated margin, and it's otherwise too close to tell if one is within that margin. Signs are counted likewise. A percentage is null where the mean size is within the margin. Agreement between methods doesn't show that they're right.", "quantities": [{"quantity": "the specific resistance at 300 K, in fΩ m²", "methods_and_checks": ["Landauer transmission at zero bias between perfect leads, by plane-wave DFT, with every method on one structure. The value is 1/G − (1/G₁ + 1/G₂)/2, where G₁ and G₂ are the ballistic conductances of the two leads alone. A join with foreign atoms is in the lowest form that was found with the conductors' faces free to rearrange, and not as a process would leave it. Leads of one conductor are aligned or twinned, so their clean join has no ordinary grain boundary and little or no resistance, whereas two conductors' has its own. Its values can differ twofold between nearly tied forms, or between repeats. This method missed its lab check. On sharp joins of 27 pairs of elemental metals, the main method differed from the resistances measured in cold, mostly sputtered multilayers by a factor of 1.8 on average, with 16 too high, and several off by over threefold. A magnet counted by a quarter of the sum of its two spins' resistances. Without the 4 pairs that mix most in those samples the mean factor was 1.6. Where two pairs' measurements differ by over 75%, it ordered them rightly 83% of the time. Through a layer of h-BN it was many orders of magnitude under the one measurement, whose transferred sheet may not have been in clean contact. We found no usable measurement for a conducting liner, a residue or a compound's join."], "members": [{"member": "about 3 B atoms per nm²", "note": "It has 3.0 per nm². From the bottom up, the repeat's layers of atoms around the B are 12 Cu / 12 Cu / 11 Cu + 2 B (over 1.0 Å) / 12 Cu / 12 Cu, with 2.1, 2.1, 2.1 and 2.1 Å between their mean heights. Those foreign atoms have 1 bond to each other. The plane there that the fewest bonds between the leads' atoms cross has 91% as many as in the lower crystal, counting a bond as fading from 2.6 to 2.91 Å. Other forms, in r²SCAN: 0.218 (0.01 J/m² higher) and 0.229 (0.02 J/m² higher).", "r²SCAN": 0.198, "PBEsol": 0.195, "LAK": 0.207}, {"member": "about 7.5 B atoms per nm²", "note": "It has 7.5 per nm². From the bottom up, the repeat's layers of atoms around the B are 12 Cu / 12 Cu / 10 Cu + 5 B (over 1.0 Å) / 12 Cu / 12 Cu, with 2.1, 2.1, 2.1 and 2.1 Å between their mean heights. Those foreign atoms have 6 bonds to each other. The plane there that the fewest bonds between the leads' atoms cross has 80% as many as in the lower crystal, counting a bond as fading from 2.6 to 2.91 Å. Other forms, in r²SCAN: 0.356 (0.01 J/m² higher) and 0.356 (0.01 J/m² higher).", "r²SCAN": 0.353, "PBEsol": 0.345, "LAK": 0.369}, {"member": "about 12 B atoms per nm²", "note": "It has 12.0 per nm². From the bottom up, the repeat's layers of atoms around the B are 12 Cu / 12 Cu / 8 B + 8 Cu (over 1.1 Å) / 12 Cu / 12 Cu, with 2.1, 2.1, 2.1 and 2.1 Å between their mean heights. Those foreign atoms have 11 bonds to each other. The plane there that the fewest bonds between the leads' atoms cross has 64% as many as in the lower crystal, counting a bond as fading from 2.6 to 2.91 Å. Other forms, in r²SCAN: 0.463 (0.01 J/m² higher) and 0.463 (0.01 J/m² higher).", "r²SCAN": 0.468, "PBEsol": 0.457, "LAK": 0.488}], "agreement": {"margin": 0.02, "all methods": {"on_each_member's_sign": {"agree": 3, "disagree": 0}, "on_each_pair's_order": {"agree": 3, "disagree": 0}}, "PBEsol against r²SCAN": {"on_each_member's_sign": {"agree": 3, "disagree": 0}, "on_each_pair's_order": {"agree": 3, "disagree": 0}, "mean_difference": -0.00733, "mean_absolute_difference_as_percent_of_the_mean_size": 2.2, "mean_absolute_difference_in_changes_between_members_as_percent_of_their_mean_size": 3.0}, "LAK against r²SCAN": {"on_each_member's_sign": {"agree": 3, "disagree": 0}, "on_each_pair's_order": {"agree": 3, "disagree": 0}, "mean_difference": 0.015, "mean_absolute_difference_as_percent_of_the_mean_size": 4.4, "mean_absolute_difference_in_changes_between_members_as_percent_of_their_mean_size": 4.1}}}, {"quantity": "the least work of separation that was found, with the foreign atoms free to take either face, in J/m²", "methods_and_checks": ["Plane-wave DFT, at 0 K, with the other methods as single points. A join with foreign atoms is in the lowest form that was found with the conductors' faces free to rearrange, and not as a process would leave it. Leads of one conductor are aligned or twinned, so their clean join has no ordinary grain boundary and little or no resistance, whereas two conductors' has its own. Its values can differ twofold between nearly tied forms, or between repeats. The work of separation is the least that was found for a cut at the join, with the foreign atoms free to take any place on either face, so a fast crack may need more. The leads' atoms only relax after each such move, though that can rebuild a face. None comes from or goes to the bulk on parting, so the faces keep any vacancies of the join. Works of adhesion missed our lab check, on 12 similar pairs, nearly all with Cu. Clean cells at 0 K differed from the measurements, most of which were made hot, by 99% of their size on average (10 too high)."], "members": [{"member": "about 3 B atoms per nm²", "note": "It has 3.0 per nm². From the bottom up, the repeat's layers of atoms around the B are 12 Cu / 12 Cu / 11 Cu + 2 B (over 1.0 Å) / 12 Cu / 12 Cu, with 2.1, 2.1, 2.1 and 2.1 Å between their mean heights. Those foreign atoms have 1 bond to each other. The plane there that the fewest bonds between the leads' atoms cross has 91% as many as in the lower crystal, counting a bond as fading from 2.6 to 2.91 Å.", "r²SCAN": 3.02, "PBEsol": 3.2, "RPBE": 2.17}, {"member": "about 7.5 B atoms per nm²", "note": "It has 7.5 per nm². From the bottom up, the repeat's layers of atoms around the B are 12 Cu / 12 Cu / 10 Cu + 5 B (over 1.0 Å) / 12 Cu / 12 Cu, with 2.1, 2.1, 2.1 and 2.1 Å between their mean heights. Those foreign atoms have 6 bonds to each other. The plane there that the fewest bonds between the leads' atoms cross has 80% as many as in the lower crystal, counting a bond as fading from 2.6 to 2.91 Å. On parting, 10 Cu of the leads moved by over 1 Å (up to 1.4), and the work includes whatever that rebuilding gains.", "r²SCAN": 2.71, "PBEsol": 2.92, "RPBE": 1.92}, {"member": "about 12 B atoms per nm²", "note": "It has 12.0 per nm². From the bottom up, the repeat's layers of atoms around the B are 12 Cu / 12 Cu / 8 B + 8 Cu (over 1.1 Å) / 12 Cu / 12 Cu, with 2.1, 2.1, 2.1 and 2.1 Å between their mean heights. Those foreign atoms have 11 bonds to each other. The plane there that the fewest bonds between the leads' atoms cross has 64% as many as in the lower crystal, counting a bond as fading from 2.6 to 2.91 Å.", "r²SCAN": 2.4, "PBEsol": 2.64, "RPBE": 1.69}], "agreement": {"margin": 0.05, "all methods": {"on_each_member's_sign": {"agree": 3, "disagree": 0}, "on_each_pair's_order": {"agree": 3, "disagree": 0}}, "PBEsol against r²SCAN": {"on_each_member's_sign": {"agree": 3, "disagree": 0}, "on_each_pair's_order": {"agree": 3, "disagree": 0}, "mean_difference": 0.21, "mean_absolute_difference_as_percent_of_the_mean_size": 7.7, "mean_absolute_difference_in_changes_between_members_as_percent_of_their_mean_size": 9.7}, "RPBE against r²SCAN": {"on_each_member's_sign": {"agree": 3, "disagree": 0}, "on_each_pair's_order": {"agree": 3, "disagree": 0}, "mean_difference": -0.783, "mean_absolute_difference_as_percent_of_the_mean_size": 28.9, "mean_absolute_difference_in_changes_between_members_as_percent_of_their_mean_size": 22.6}}}]}